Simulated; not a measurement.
{"formula": "MgSbF6", "space_group": "R-3", "property": "dielectric response", "method": {"name": "r²SCAN finite displacements for the vibrations and the Born charges, by forces and Berry phases, and HSE06 perturbation theory for the electronic permittivity, at 0 K, in its magnetic order and averaged over that order's domains", "program": "dft", "known_error": "In our tests of this method on magnetic insulators in which HSE06 gave a value, most of them with a U, the electronic permittivity was typically 5% from the measured one (12 crystals, whose mean errors reached 10%), and the static one typically 7% (15, many measured at room temperature, whose mean errors reached 21%)."}, "notes": ["Perturbation theory here doesn't take r²SCAN with spin, so the electronic permittivity is HSE06's, on the same structure.", "The indices and the reflectance, at normal incidence, hold well below the gap and above the vibrations, and the polarisability is by Clausius and Mossotti's relation. A single permittivity is a mean over directions, and the single index and the reflectance follow from the mean electronic permittivity. The principal indices are listed lowest first, and the birefringence is their spread.", "Tensors have x along a and y in the plane of a and b, and a Born tensor is that of the atom at its site's listed position, with a row for each direction of the field.", "The listed frequencies are harmonic, at Γ and transverse, with each degenerate set given once. Stability away from Γ wasn't calculated.", "The values leave out spin–orbit coupling.", "The remaining notes are on the crystal's structure and ground state.", "r²SCAN can choose the wrong magnetic order, or give one to a crystal that really has none."], "caution": "Some of these results are doubtful; see the notes after them.", "structure": {"cell": {"a": 5.231, "c": 14.037}, "sites": [["Mg", "3a", 0, 0, 0], ["Sb", "3b", 0, 0, 0.5], ["F", "18f", 0.0051, 0.3812, 0.749]], "relaxed_in": "r²SCAN", "starting_structure": "a calculated one from the Materials Project"}, "values": {"static_permittivity": 6.22, "electronic_permittivity": 2.46, "ionic_permittivity": 3.76, "refractive_index": 1.57, "principal_refractive_indices": [1.561, 1.561, 1.586], "birefringence": 0.025, "reflectance_below_the_gap": 0.049, "electronic_polarisability_Å3_per_formula_unit": 8.68, "static_permittivity_tensor": [[6.02, 0, 0], [0, 6.02, 0], [0, 0, 6.61]], "electronic_permittivity_tensor": [[2.44, 0, 0], [0, 2.44, 0], [0, 0, 2.52]], "born_charges_e": [{"site": "Mg", "mean": 2.38, "tensor": [[2.3, 0.39, 0], [-0.39, 2.3, 0], [0, 0, 2.53]]}, {"site": "Sb", "mean": 4.21, "tensor": [[4.22, -0.15, 0], [0.15, 4.22, 0], [0, 0, 4.18]]}, {"site": "F", "mean": -1.1, "tensor": [[-1.5, -0.3, 0.74], [-0.22, -0.68, 0.23], [0.7, 0.23, -1.12]]}], "infrared_active_frequencies_cm-1": [124, 126, 180, 194, 357, 369, 406, 412], "permittivity_that_each_adds": [0.22, 0.14, 0.65, 0.5, 0.15, 0.0, 1.37, 0.73], "other_optical_frequencies_cm-1": [113, 191, 235, 254, 435, 562], "highest_polar_longitudinal_frequency_cm-1": 574}, "ground_state": {"method": "r²SCAN", "program": "dft", "energy_above_hull_meV_per_atom": 132, "magnetic_order": "antiferromagnetic"}, "notes_on_the_results": {"notes": ["Of the 3.76 that the ions add to the mean permittivity, 1.37 comes from the vibration at 406 cm⁻¹ (kinetic energy 72% F and 20% Mg), 0.73 from that at 412 cm⁻¹ (74% F and 18% Mg) and 0.65 from that at 180 cm⁻¹ (70% F, 16% Sb and 14% Mg). The lowest vibration that adds 0.1 or more is at 124 cm⁻¹ (92% F), and adds 0.22. The polar vibrations' mean frequency, weighted by what each adds and taken over inverse squares, is 232 cm⁻¹.", "The lowest optical vibration's kinetic energy is 100% F, and the highest one's 100% F.", "Where the gap without exact exchange is narrow or closed, as it is here, HSE06's electronic permittivity can be far off.", "Whether it has a gap depends on its magnetic state, since it is a metal in at least one other that was tried.", "The structure's symmetry forbids piezoelectricity.", "A comparison in PBEsol, on the crystal relaxed again, gave no result. In PBEsol the crystal has no gap, so it screens a steady field completely. That relaxation, and any run in PBEsol with phonons or Berry phases, count in this record's times, but not in its values.", "The remaining notes are on the crystal's structure and ground state.", "In r²SCAN, a gap as narrow as this crystal's is often half the real one, or less.", "By the formula's charges, its Sb has a partly filled s shell, so in the real crystal those ions may split into two valences, and have no moments. In our tests the lowest forms of BaBiO₃, SrBiO₃ and BiO₂ had two Bi sites and no moments."]}, "run_times": {"this_property": ["r²SCAN finite-difference Γ-point phonons with their ground state (16 atoms, 168 k-points, spin-polarised): 25 min on 16 vCPUs (Intel Xeon).", "r²SCAN single point with Berry-phase polarisation, 25 runs (16 atoms, 245 k-points, spin-polarised): 23 to 66 s each on 16 vCPUs, summing to 19 min.", "HSE06 single point (16 atoms, 36 k-points, spin-polarised): 61 s on 16 vCPUs (Intel Xeon).", "HSE06 DFPT permittivity and Born charges with their ground state (16 atoms, 36 k-points, further k-points of its own for the field's response, spin-polarised): 8.3 min on 32 vCPUs (Intel Xeon).", "PBEsol single point (16 atoms, 48 k-points, spin-polarised): 18 s on 4 vCPUs (Intel Xeon).", "PBEsol single point (16 atoms, 392 k-points, spin-polarised): 25 s on 16 vCPUs (Intel Xeon).", "PBEsol relaxation (16 atoms, 168 k-points, spin-polarised, 7 steps): 46 s on 16 vCPUs (Intel Xeon).", "PBEsol single point with band energies, 2 runs (16 atoms, 392 k-points, spin-polarised): 27 s (bands at 29 k-points) and 51 s (bands at 454 k-points) on 16 vCPUs (Intel Xeon).", "Together these used 17 vCPU-hours."]}}